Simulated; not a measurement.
{"formula": "Na3CoF6", "space_group": "P2_1/c", "property": "relaxed structure and formation energy", "method": {"name": "r²SCAN+U (U = 2.3 eV on Co)", "program": "dft", "known_error": "On oxides and halides with a U in our tests, it missed measured formation enthalpies by 0.03 eV per atom and volumes by 1% on average. Its competing phases and elements may have used any of our builds. Put on one zero, their energies agreed within 0.13 meV per atom in nine of ten, but about one magnetic run in fifty ended in another state."}, "notes": ["A learned potential took the relaxation's first steps, and DFT finished it. No distortion of lower symmetry was looked for, except any that an order of spins or orbitals brings, so the crystal may be unstable against one.", "The hull is built from a list of measured and predicted phases of these elements, in the same method. Most of those were relaxed by a learned potential and then loosely by DFT, which in a few left the potential's cell as it was.", "The energies of the metals with a U, and of O₂, F₂ and Cl₂, each have a shift that is fitted to measured formation enthalpies.", "In our tests on fluorides of Cr and Co, the method favoured the metal's higher valence by about 0.2 eV per metal atom, which bears on the energy above the hull.", "A label such as Na1 counts that element's sites, in the structure's order.", "The formation energy is relative to bcc Na, Co's fitted energy and F₂'s fitted energy.", "The relaxed crystal is itself among the listed phases, one from the Materials Project.", "Its gap is called direct or indirect in the zone of the magnetic cell, which is twice as large as the crystal's primitive cell and folds its bands.", "In our tests on five chlorides and bromides, the gap in r²SCAN with a U was up to 1.5 eV too narrow. We have tested no fluoride, whose gap may be several eV too narrow.", "r²SCAN+U can choose the wrong magnetic order, or give one to a crystal that really has none."], "caution": "Some of these results are doubtful; see the notes after them.", "values": {"formation_energy_eV_per_atom": -2.708, "energy_above_hull_meV_per_atom": 0, "band_gap_eV": 2.55, "gap_is_direct": true, "least_direct_gap_eV": 2.55, "density_g_per_cm3": 3.31, "volume_Å3_per_atom": 12.15, "magnetic_order": "antiferromagnetic", "kind_of_order_is_decided_in_this_method": false, "net_moment_μB_per_formula_unit": 0.0, "dimensions_of_bonding": 3, "is_polar": false, "nearest_neighbours_Å": {"Co–F": 1.91, "Na–F": 2.2}, "neighbours": {"Na1": "6 F (2 at 2.20 and 4 at 2.27 Å) [NaF₆ octahedron, angles 85 to 95°]", "Na2": "8 F at 2.28 to 2.89 Å [1 more F at 3.36 Å]", "Co": "6 F (4 at 1.91 and 2 at 1.93 Å) [CoF₆ octahedron]", "F1": "1 Co at 1.93 Å and 4 Na (2 at 2.20 to 2.28 and 2 at 2.58 to 2.75 Å)", "F2": "1 Co at 1.91 Å and 4 Na (3 at 2.27 to 2.52 and 1 at 2.89 Å)", "F3": "1 Co at 1.91 Å and 3 Na (1 at 2.27, 1 at 2.28 and 1 at 2.32 Å)"}, "shortest_distances_of_other_pairs_Å": {"Na–Na": 3.15, "Na–Co": 3.2}, "lowest_mixture_of_other_formulas": [{"formula": "NaCoF4", "space_group": "P2_1/c", "share_of_atoms": 0.6, "formation_energy_eV_per_atom": -2.486, "structure_is_by_analogy": true}, {"formula": "NaF", "space_group": "Fm-3m", "share_of_atoms": 0.4, "formation_energy_eV_per_atom": -2.962, "structure_is_from": "the Materials Project"}], "energy_above_that_mixture_meV_per_atom": -31}, "structure": {"cell": {"a": 5.453, "b": 5.706, "c": 9.482, "beta": 124.54}, "sites": [["Na", "2a", 0, 0, 0], ["Na", "4e", 0.2242, 0.0618, 0.7452], ["Co", "2d", 0.5, 0, 0.5], ["F", "4e", 0.1551, 0.1804, 0.4434], ["F", "4e", 0.2632, 0.7213, 0.4312], ["F", "4e", 0.397, 0.058, 0.2742]], "relaxed_in": "r²SCAN+U (U = 2.3 eV on Co)", "before_relaxation": {"source": "a calculated one from the Materials Project", "space_group": "P2_1/c", "cell": {"a": 5.369, "b": 5.608, "c": 9.355, "beta": 124.63}, "sites": [["Na", "2a", 0, 0, 0], ["Na", "4e", 0.2272, 0.0613, 0.7463], ["Co", "2d", 0.5, 0, 0.5], ["F", "4e", 0.1675, 0.1775, 0.4484], ["F", "4e", 0.2632, 0.7255, 0.4298], ["F", "4e", 0.3924, 0.0524, 0.2755]]}}, "notes_on_the_results": {"notes": ["The lowest orders that were compared lie within 1 meV per magnetic atom of each other, so in this method the crystal would order only below about 10 K, if at all, unless other pairs of spins couple more strongly.", "Through its 6 F, Na1 shares faces with 2 Na, edges with 4 Na, and corners with 2 Na (Na–F–Na 113°) and 6 Co. Through its 8 F, Na2 shares faces with 1 Na and 1 Co, edges with 6 Na and 2 Co, and corners with 7 Na and 1 Co. Through its 6 F, Co shares faces with 2 Na, edges with 4 Na, and corners with 8 Na.", "Learned potentials relaxed some other structures of this formula and put them higher, and DFT didn't calculate them. The nearest is in space group Fm-3m, and is estimated to lie about 75 meV per atom higher.", "The magnetic order is undecided, since the lowest states are too close to rank with confidence.", "Occupations of the d shells' natural orbitals, out of 1 for each spin, with U = 2.3 eV on Co: Co, majority 1.00 × 3, 0.99 × 2 and minority 1.00, 0.28, 0.24, 0.10 × 2.", "The electrons with a U may settle in several states, and this is the lowest that a search found in this cell."]}, "run_times": {"relaxation_and_ground_state": ["The learned potential PET-OMat, first guess at the structure, which DFT may not use (20 atoms): 14 s on 4 vCPUs (AMD EPYC).", "r²SCAN+U single point, 5 runs (20 atoms): from 8 s (24 k-points, light settings) to 43 s (36 k-points, spin-polarised) on 4 vCPUs (Intel Xeon), summing to 2.1 min.", "r²SCAN+U single point, 20 runs: from 6 s (40 atoms, 18 k-points, spin-polarised, light settings) to 84 s (40 atoms, 96 k-points, spin-polarised) on 16 vCPUs, summing to 7.1 min.", "r²SCAN+U search for the lowest filling of the orbitals, 2 runs (20 atoms, 12 k-points, spin-polarised, light settings): 5.7 to 8.9 min each on 4 vCPUs (Intel Xeon).", "r²SCAN+U search for the lowest filling of the orbitals (40 atoms, 8 k-points, spin-polarised, light settings): 14 s on 16 vCPUs (Intel Xeon).", "r²SCAN+U relaxation, 5 runs: from 16 s (20 atoms, 36 k-points, spin-polarised, 6 steps) to 63 s (40 atoms, 16 k-points, spin-polarised, 7 steps) on 16 vCPUs (Intel Xeon), summing to 2.5 min.", "r²SCAN+U single point with band energies, 2 runs (40 atoms, 96 k-points, spin-polarised): 1.8 min (bands at 8 k-points) and 2.0 min (bands at 92 k-points) on 16 vCPUs (Intel Xeon).", "Together these used 4.8 vCPU-hours."]}}